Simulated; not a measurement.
{"step": "Ti(N(CH3)2)Cl2* → TiCl2* + N(CH3)2*", "face": "Al₃Ti(110)", "about": "Part of a network of reactions for the thermal atomic layer deposition of Al3Ti on itself. The slab was cut from the crystal at rev-vdW-DF2's lattice (a = 3.833, c = 8.610 Å), and is 8.1 Å thick, with its lowest 57% of atoms held and Al outermost. In rev-vdW-DF2 it had the lowest surface energy of 23 endings of 9 low-index faces that aren't polar, each in its smallest cell, at chemical potentials midway between those of the film's equilibria with its two neighbouring solids. In rev-vdW-DF2's tests of this slab with Cl, CO and an adatom, a finer k-mesh than the energies' moved an energy of adsorption by up to 0.03 eV (1.9%), a wider cell (where the site was the same) by 0.007 eV (0.5%), and more held layers by 0.07 eV (4.5%), where the percentages are of those energies' mean size.", "method": "Plane-wave PAW DFT in our DFT code. rev-vdW-DF2 made the structures and vibrations, from starts that learned potentials proposed, and r²SCAN+rVV10, optB88-vdW and RPBE are single points on those structures. optB88-vdW is close kin to rev-vdW-DF2, so their agreement shows little, and RPBE has no dispersion, so it binds large fragments too weakly. A star marks what is adsorbed. Each fragment is alone in its cell on a clean face, where a film that grows is crowded and rough. Energies are electronic, with no zero-point energy unless they say so. The slab is Al66Ti18, with its lowest 48 atoms held, in a cell of 1.40 nm² by 25 Å, with a dipole correction. Its k-mesh is 2×2 shifted for structures and 3×3 shifted for energies, which are extrapolated from a Gaussian smearing of 0.2 eV. Each energy had a search for lower electronic states. rev-vdW-DF2's also tested for a magnet, and the other methods have spin only where it found one. Wavenumbers are with the slab held still, so by the reduced mass the stretch of a bond to one of its atoms is too low, by up to about half where that atom is much the lighter. Reactants and products are each at their lowest found, and apart, from runs that aren't among those timed here. Atoms count as bonded within 1.22 times the sum of their covalent radii plus 0.1 Å, and hollows of different stacking aren't told apart.", "search": "The learned potential PET-MAD began 18 scans and 40 guesses with the bonds half made, and refined the lowest, which it also tried at 24 other places. Another learned potential climbed from 32 copies of the lowest tops. DFT tried 3 of the lowest paths, and a lower one may exist. Moves between sites and conformers are taken to be faster than the step. One calculator jumped between all these structures, which is the likely cause of any warning on its trajectory's energy.", "known_errors": ["Against 15 barriers of small molecules on Ru, Rh, Ir and NiAl, derived from measurements (three are those of functionals that match molecular beams, one of them RPBE), the mean absolute error was 0.41 eV (46% of the mean size) in rev-vdW-DF2, 0.50 (55%) in r²SCAN+rVV10, 0.35 (39%) in optB88-vdW and 0.16 (18%) in RPBE. On average rev-vdW-DF2 put the 7 from the gas 0.56 eV (77%) too low, the 5 splittings on the surface 0.29 eV (31%) too low and the 3 recombinations 0.28 eV (22%) too high. In rev-vdW-DF2, 29 differences between them of over 0.2 eV (0.87 on average) were 58% off, and 86% had the right sign. So rev-vdW-DF2 missed our pass mark (0.2 eV and 25%, with differences under 50% off and 85% right in sign). RPBE met it. Trends between faces are barely tested. No measured case had a halogen, a precursor or a large ligand, or was on Mo or a silicide.", "In all 26 whole reactions that were checked against tabulated enthalpies (of metal halides, carbonyls and RuO₄), all four methods put the way from the gaseous precursor to the film too far uphill, by a mean 1.6 to 1.9 eV a molecule (47% to 57% of the mean size). Their spread doesn't show this error, and how it's shared among the steps is unknown.", "A random 162 steps were searched again on PET-MAD alone, about three times as hard and from another seed. In rev-vdW-DF2 its top was over 0.1 eV lower (about 14% of a typical barrier) in 24, and that much higher in 11. Only 10 of the lower ones were converged saddles that lead to the products, and those were at most 0.5 eV lower.", "As a test of the program alone, VASP made r²SCAN+rVV10 single points on the same structures for 1099 steps of smaller fragments without spin. Its barriers differed from our DFT code's by a mean 0.004 eV (0.6% of their mean size), and by at most 0.03."], "outcome": "The top is a saddle that was converged on DFT's forces, with a negative curvature along its mode. DFT relaxations from its two sides gave the structures before and after it. Those could stop at 0.05 eV/Å, so either may be a shelf and no true minimum.", "top_above_the_reactants_eV": {"rev-vdW-DF2": 0.92, "r²SCAN+rVV10": 0.85, "optB88-vdW": 0.91, "RPBE": 0.85, "range": "0.07 eV, 8% of their mean size (0.07 eV without RPBE)"}, "reaction_energy_eV": {"rev-vdW-DF2": 0.17, "r²SCAN+rVV10": 0.06, "optB88-vdW": 0.19, "RPBE": 0.08, "range": "0.13 eV, 104% of their mean size (0.13 eV without RPBE)", "signs": "agree"}, "rates": {"about": "By transition-state theory, at kT/h over the highest in free energy of the top and the two sides, with no tunnelling, diffusion or count of equivalent paths. Where two fragments meet, a constant is per site, and is to be multiplied by both coverages. The adsorbate's atoms vibrate harmonically on a rigid slab, with imaginary modes and those under 50 cm⁻¹ raised to that, which understates the entropy of what is loosely bound.", "°C": [200, 300, 400], "forward": {"rev-vdW-DF2_zero_point_change_to_the_top_eV": -0.03, "rev-vdW-DF2_prefactor_over_the_top_at_300_°C_per_s": "5.3e+12", "log10_rate_constant_per_s": {"rev-vdW-DF2": [3.2, 4.9, 6.1], "r²SCAN+rVV10": [4.0, 5.5, 6.6], "optB88-vdW": [3.3, 5.0, 6.2], "RPBE": [4.0, 5.5, 6.6], "range": [0.8, 0.6, 0.5], "range_without_RPBE": [0.8, 0.6, 0.5]}}, "backward": {"rev-vdW-DF2_zero_point_change_to_the_top_eV": -0.03, "rev-vdW-DF2_prefactor_over_the_top_at_300_°C_per_s": "6.0e+12", "log10_rate_constant_per_s": {"rev-vdW-DF2": [5.1, 6.4, 7.4], "r²SCAN+rVV10": [4.6, 6.0, 7.0], "optB88-vdW": [5.3, 6.7, 7.6], "RPBE": [4.8, 6.2, 7.2], "range": [0.7, 0.7, 0.6], "range_without_RPBE": [0.7, 0.7, 0.6]}}}, "in_rev-vdW-DF2": {"apart": {"Ti(N(CH3)2)Cl2*": "Ti to 4 Al and 1 Ti; N to 1 Al; Cl to 1 Al", "TiCl2*": "Ti to 4 Al and 1 Ti; Cl to 1 Al (×2)", "N(CH3)2*": "N to 2 Al"}, "along_the_path": {"before": {"eV_against_the_top_on_the_structures_mesh": -0.9, "parting_Ti1–N6_Å": 2.09, "bonded": "Ti to 4 Al and 1 Ti; N to 1 Al; Cl to 1 Al"}, "top": {"eV_against_the_top_on_the_structures_mesh": 0.0, "parting_Ti1–N6_Å": 3.23, "bonded": "Ti to 4 Al and 1 Ti; N to 1 Al; Cl to 1 Al (×2)"}, "after": {"eV_against_the_top_on_the_structures_mesh": -0.55, "parting_Ti1–N6_Å": 3.9, "bonded": "Ti to 4 Al and 1 Ti; N to 2 Al; Cl to 1 Al (×2)"}}, "at_the_top": {"bonds_to_the_slab_Å": {"Ti1–Ti(s)": [2.61], "Ti1–Al(s)": [2.76, 2.9, 2.91, 2.91], "N6–Al(s)": [1.9], "Cl11–Al(s)": [2.51], "Cl12–Al(s)": [2.46]}, "own_bonds_Å": {"C2–N6": 1.46, "N6–C7": 1.46, "Ti1–Cl11": 2.35, "Ti1–Cl12": 2.37}, "bader_charge_e": -1.25, "bader_charges_e": {"Ti1": 1.0, "C2": 0.32, "N6": -1.38, "C7": 0.32, "Cl11": -0.74, "Cl12": -0.75}, "work_function_eV": {"clean": 4.3, "with_it": 4.21}, "d_band_centre_of_the_bonded_atoms_when_clean_eV": 1.23, "moment_of_the_cell_μB": 0.86, "largest_move_of_a_slab_atom_Å": 0.19, "wavenumbers_cm-1": "145i 58 64 73 88 119 126 146 148 161 171 204 235 258 295 321 356 481 915 1034 1064 1109 1120 1218 1387 1408 1410 1422 1436 1460 2863 2872 2898 2917 2974 3001", "structure_Å": "Ti1 0.00 0.00 1.32; C2 1.92 -3.41 2.70; H3 2.84 -3.95 3.03; H4 1.31 -4.12 2.11; H5 1.35 -3.13 3.60; N6 2.26 -2.23 1.91; C7 3.08 -1.31 2.70; H8 3.99 -1.82 3.07; H9 2.53 -0.94 3.59; H10 3.39 -0.44 2.10; Cl11 -1.37 -1.54 2.44; Cl12 1.38 1.57 2.44; Ti(s) 0.15 -0.10 -1.28; Al(s) -1.25 -2.30 0.04; Al(s) 1.54 2.11 0.05; Al(s) 1.54 -2.17 0.16; Al(s) -1.26 2.09 0.03"}}, "doubts": ["Some of these results are doubtful; see the notes after them."], "notes_on_the_results": {"doubts": ["The top has a moment in r²SCAN+rVV10 that differs from rev-vdW-DF2's by over 2 μB, so that energy may include the slab's own magnetism."]}, "run_times": ["a search for a fragment's poses with the learned potential PET-MAD (96 atoms): 496 s on 16 vCPUs (AMD EPYC).", "a search for a step's saddles with the learned potential PET-MAD (96 atoms): 903 s on 16 vCPUs (AMD EPYC).", "rev-vdW-DF2 search for a saddle and its ends in our DFT code, with the learned potential PET-MAD choosing the steps (96 atoms): 1,285 s on 16 vCPUs (AMD EPYC).", "rev-vdW-DF2 relaxation of a slab in our DFT code (84 atoms): 22 s on 16 vCPUs (AMD EPYC).", "rev-vdW-DF2 single point on a slab in our DFT code, with a search for lower electronic states, 3 runs (84 to 96 atoms): 16 to 403 s each on 16 vCPUs (AMD EPYC, Intel Xeon).", "r²SCAN+rVV10 single point on a slab in our DFT code, with a search for lower electronic states, 2 runs (84 to 96 atoms): 87 to 1,962 s each on 16 vCPUs (AMD EPYC, Intel Xeon).", "optB88-vdW single point on a slab in our DFT code, with a search for lower electronic states, 2 runs (84 to 96 atoms): 23 to 248 s each on 16 vCPUs (AMD EPYC).", "RPBE single point on a slab in our DFT code, with a search for lower electronic states, 2 runs (84 to 96 atoms): 21 to 151 s each on 16 vCPUs (AMD EPYC).", "searches for saddles and their ends with a learned potential, and not DFT (96 atoms): 34 s on one shared H100.", "rev-vdW-DF2 force constants of an adsorbate by finite differences in our DFT code, 2 runs (96 atoms): 1,192 to 1,504 s each on 16 vCPUs (Intel Xeon)."]}